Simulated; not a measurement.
{"formula": "La2N2S", "space_group": "C2/c", "property": "spin–orbit splittings at the band edges", "method": {"name": "r²SCAN with spin–orbit coupling", "program": "dft", "known_error": "In our tests on 11 semiconductors with no atom heavier than tellurium, r²SCAN's split-off energies were typically 5% under the measured ones (in Carrier and Wei, arXiv:cond-mat/0403409), while its gaps are usually too narrow, and its spin splittings have had only one test against measurement (Sakano et al., arXiv:1205.3005)."}, "notes": ["The bands, and so the gap, were made self-consistent with spin–orbit coupling, with no atom moved.", "The crystal has an inversion, which with time reversal keeps every level twofold, so no band's spins are split.", "Coordinates of k are in the reciprocal axes of the conventional cell."], "structure": {"cell": {"a": 13.891, "b": 4.204, "c": 6.689, "beta": 101.44}, "sites": [["La", "8f", 0.1432, 0.2147, 0.146], ["N", "8f", 0.221, 0.366, 0.5303], ["S", "4e", 0, 0.7248, 0.25]], "relaxed_in": "r²SCAN", "starting_structure": "a calculated one from the Alexandria database"}, "values": {"r²SCAN_gap_without_the_coupling_eV": 0.81, "r²SCAN_gap_with_the_coupling_eV": 0.81, "valence_top_at": "near k = (0.97, 0.44, −0.01)", "conduction_bottom_at": "zone-boundary point k = (1, 0, 0)", "valence_spin_splitting_meV": 0, "valence_spin_splitting_coefficient_α_eV_Å": 0, "conduction_spin_splitting_meV": 0, "conduction_spin_splitting_coefficient_α_eV_Å": 0}, "ground_state": {"method": "r²SCAN", "program": "dft", "energy_above_hull_meV_per_atom": 0, "magnetic_order": "none"}, "notes_on_the_results": {"notes": ["Without the coupling, neither edge is a threefold level that lies clear of the other bands, so no split-off energy is given.", "The remaining notes are on the crystal's structure and ground state.", "At its size, the gap in r²SCAN is typically 20 to 40% too narrow, by our tests, and can be under half the real one."]}, "run_times": {"this_property": ["r²SCAN+SOC single point with band energies (10 atoms, 80 k-points, with a search for the band edges over many further k-points): 16 s on 16 vCPUs (AMD EPYC)."]}}